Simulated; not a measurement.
{"formula": "YTi2O5", "space_group": "Pmmn", "property": "plasma frequency and Fermi velocity", "method": {"name": "r²SCAN+U (U = 1.4 eV on Ti)", "program": "The DFT code and BoltzTraP2 26.3.1", "known_error": "In our tests on 28 metals, its plasma frequencies missed the measured ones by 13% in the median and were mostly too high, most of all in the magnets Fe and FeSn, at 1.7 and 2.6 times the measured."}, "notes": ["BoltzTraP2 interpolated the bands from 469 irreducible k-points. The sums over the Fermi surface are at 300 K, without spin–orbit coupling. The plasma frequency is Drude's, unscreened. All electrons are taken to have one mean free path λ, which isn't calculated. Correlations that make electrons heavier are left out.", "These figures depend on the U, and this method can leave a real Mott insulator metallic.", "These are the figures of the magnetic order that is given, and can change much with that order.", "The remaining notes are on the crystal's structure and ground state.", "r²SCAN+U can choose the wrong magnetic order, or give one to a crystal that really has none.", "A U can give moments to a compound with one d electron that really has none, as it does the metal SrVO₃, and VO₂, whose ions really pair."], "caution": "Some of these results are doubtful; see the notes after them.", "structure": {"origin_choice": 2, "cell": {"a": 3.516, "b": 11.726, "c": 4.937}, "sites": [["Y", "2a", 0.25, 0.25, 0.1562], ["Ti", "4e", 0.25, 0.5944, 0.3861], ["O", "2b", 0.25, 0.75, 0.5377], ["O", "4e", 0.25, 0.0794, 0.4361], ["O", "4e", 0.25, 0.6353, 0.0393]], "relaxed_in": "r²SCAN+U (U = 1.4 eV on Ti)", "starting_structure": "a calculated one from the Alexandria database"}, "values": {"plasma_frequency_eV": 0.91, "rms_fermi_velocity_1e5_m_per_s": 1.18, "resistivity_times_mean_free_path_1e-16_ohm_m2": 81.0, "lowest_plasma_frequency_eV": 0.13, "highest_plasma_frequency_eV": 1.41, "resistivity_times_mean_free_path_along_best_axis_1e-16_ohm_m2": 37.7, "resistivity_times_mean_free_path_along_worst_axis_1e-16_ohm_m2": null, "spin_polarisation_of_current_percent": 100}, "ground_state": {"method": "r²SCAN+U", "program": "dft", "energy_above_hull_meV_per_atom": 87, "magnetic_order": "ferromagnetic", "kind_of_order_is_decided_in_this_method": false}, "notes_on_the_results": {"notes": ["The plasma frequency is 1.41 eV along b, 0.69 along a and 0.13 along c, with a root mean square of 0.91.", "The resistivity times λ is 37.7 × 10⁻¹⁶ Ω m² along b, 102 along a and 1500 along c, with a harmonic mean of 81.0. A product of over 999 isn't given as a value, since it is only rough, and the k-mesh's noise can make it far too low.", "The mean plasma frequency is 0.91 eV for the majority spin and 0.00 eV for the minority spin, which add in squares. In these sums the two spins have 0.29 and 0.00 states per eV and atom. With one relaxation time, the current's spin polarisation is 100%, in favour of the majority spin.", "A plasma frequency under 0.2 eV may be mostly the k-mesh's noise.", "In this method it has few carriers, whose number rests on a slight overlap of the bands, so these figures are only rough.", "The remaining notes are on the crystal's structure and ground state.", "The magnetic order is undecided, since the lowest states are too close to rank with confidence.", "The crystal comes out as a metal with its U, which suits insulators: a U favours moments, and an order of charges or orbitals that would open a gap can be missed."]}, "run_times": {"this_property": ["r²SCAN+U single point with band energies, 5 runs (16 atoms, 512 k-points, spin-polarised): from 27 s to 39 s (both of those: bands at 320 k-points) on 16 vCPUs (AMD EPYC), summing to 2.8 min.", "BoltzTraP2, band interpolation and Boltzmann transport, 3 runs (16 atoms, 4 bands): from 2 s (78 irreducible k-points) to 3 s (469 irreducible k-points) on 4 vCPUs (Intel Xeon), summing to 7 s.", "Together these used 44 vCPU-minutes."]}}